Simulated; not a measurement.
{"formula": "Y8CP3S3", "space_group": "R-3m", "property": "optical response and colour of a metal", "method": {"name": "r²SCAN", "program": "dft", "known_error": "In our tests on 21 metals, its reflectance near 633 nm missed the measured one by 4 percentage points in the median, but by 19 to 28 in copper, TiN and AuAl₂, and in an earlier test by 38 in VN."}, "notes": ["The spectrum is that of independent particles, without local fields or spin–orbit coupling. The free electrons' damping isn't calculated, but taken as 0.1 eV. The transitions between bands are smeared by 0.1 eV, and their lifetimes, which would smooth peaks and dips, are left out.", "A reflectance is a flat surface's at normal incidence, and the colour is that of its mirror reflection in daylight. They and ε are means over polarisations. The film is free-standing and has that mean ε, and the sunlight is AM1.5G. The sphere is far smaller than the wavelength, and a value for a range is a mean over photon energy. The dip is the lowest clear local minimum from 390 to 750 nm, and its place is only rough.", "The lowest plasmon is taken as the first energy at which ε₁ rises through zero with an ε₂ under 2, or under 5 if that zero is sharp. The strongest peak of energy loss can lie far higher. Over 8 eV ε₁ often grazes zero, so the plasmon can be many eV wide, and another zero could have counted. Its energy hasn't been tested against measurement."], "values": {"unscreened_plasma_energy_of_free_electrons_eV": 3.3, "polarisation_of_plasmon_and_onset": "none, as they are those of the mean ε", "lowest_plasmon_eV": 16.63, "interband_onset_eV": null, "reflectance_percent": {"450 nm": 25, "550 nm": 23, "633 nm": 15, "650 nm": 15}, "permittivity_at_633_nm": {"ε1": 3.1, "ε2": 2.7}, "dip_in_reflectance": {"wavelength_nm": 650, "reflectance_percent": 15}, "interband_ε2": {"0.5 eV": 35, "0.75 eV": 15, "1 eV": 5.3, "1.25 eV": 4.7, "1.5 eV": 4.9, "2 eV": 2.6, "3 eV": 5.3, "5 eV": 6.5}, "colour_CIELAB": {"L*": 53, "a*": -4, "b*": -7, "C*": 8}, "sunlight_absorbed_by_an_opaque_piece_percent": 61, "daylight_through_a_10_nm_film_percent": 65, "width_of_hyperbolic_range_eV": 0.0, "absorption_of_a_small_sphere_in_water_um2_per_um3": {"400 to 700 nm": 13, "700 to 1350 nm": 20}, "mean_interband_ε2_from_800_to_2500_nm": 10}, "structure": {"cell": {"a": 7.849, "c": 19.219}, "sites": [["Y", "6c", 0, 0, 0.2473], ["Y", "18h", 0.1528, 0.8472, 0.0779], ["C", "3a", 0, 0, 0], ["P", "9d", 0.5, 0, 0.5], ["S", "9e", 0.5, 0, 0]], "relaxed_in": "r²SCAN", "starting_structure": "a calculated one from the Alexandria database"}, "ground_state": {"method": "r²SCAN", "program": "dft", "energy_above_hull_meV_per_atom": 40, "magnetic_order": "none"}, "notes_on_the_results": {"notes": ["The mean ε₁ first rises through zero at 1.65 eV, but with an ε₂ of 4.1 that is too damped to count as a plasmon. With such a loss a zero counts only if its width is under a fifth of its energy, and this one's width is 0.97 eV. The lowest zero that is sharp, or has little loss, is the plasmon at 16.63 eV.", "Up to 8 eV, the mean ε₂ of the transitions between bands has local peaks of 7.9 at 4.0 eV and 7.2 at 5.8 eV. It is already over 1 at 0.3 eV, the lowest energy that is looked at, so no onset is given. A clear window, in which it stays under 1 just above the plasmon, is looked for only where the plasmon lies under 5 eV.", "Between 0.5 and 5 eV, a small sphere of it in water absorbs with its most prominent peak at 1.59 eV, where its cross-section for each volume is 26 μm² per μm³ and ε is −0.68 + 4.1i for the polarisation that absorbs most. By 5 eV that cross-section has risen further, to 36. The sphere's plasmon needs ε₁ near −3.5 and a small ε₂.", "From 7.12 eV to 7.50 eV, ε₁ is negative for one polarisation and positive for another. But to count as hyperbolic it has to be larger in size than ε₂ in both, and no such range is 0.05 eV wide. Within that stretch it comes nearest at 7.16 eV, where ε is −0.14 + 6.4i across c and 0.13 + 6.6i along c."]}, "run_times": {"this_property": ["r²SCAN single point with independent-particle optics (15 atoms, 6×6×6 k-mesh, 200 bands, k·p interpolation between the k-points): 1.7 min on 4 vCPUs (AMD EPYC)."]}}